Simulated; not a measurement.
{"formula": "Ta7Fe6", "space_group": "R-3m", "property": "surface energy and work function", "of": {"face": "(1 0 -1 1)", "terminations": ["half a plane of Ta, with 2 Fe at 0.32 Å beneath it as cut", "half a plane of Ta, with Ta at 0.77 Å and Fe at 1.05 Å beneath it as cut"]}, "method": {"name": "r²SCAN on a slab", "program": "dft", "known_error": "In our r²SCAN tests on four faces of Fe and Ni, work functions were 0.25 to 1.0 eV too low, and Fe's mean surface energy matched measurement; other magnets' are untested."}, "notes": ["The slab was started in the crystal's magnetic order, and no other was tried at the face.", "The surface stress is rough: in our test on one face of a metal, it went from 0.8 to 1.9 N/m with the mesh and the thickness.", "The moments are sizes, for each element's outermost atoms, however deep those lie. Each is within a sphere whose radius is about 0.4 of its atom's shortest bond, so a change in that bond at the face changes the value by that alone.", "The cut leaves half of one plane on each side, and a face that ends in a whole plane can have very different values.", "The slab's two sides differ, so its energy and stress are their means, and any pair of numbers is in the order of the terminations.", "The slab is bare and stoichiometric. A learned potential (PET-OMat) chose its cut and starting positions, from which r²SCAN relaxed it, with its middle held. A reconstruction may have been missed, and no other thickness was tried.", "The values leave out spin–orbit coupling.", "The remaining notes are on the crystal's structure and ground state.", "r²SCAN can give a metal moments that are too large, or that the real one lacks, and can choose the wrong order."], "structure": {"cell": {"a": 4.928, "c": 27.499}, "sites": [["Ta", "3a", 0, 0, 0], ["Ta", "6c", 0, 0, 0.1667], ["Ta", "6c", 0, 0, 0.3491], ["Ta", "6c", 0, 0, 0.4526], ["Fe", "18h", 0.1642, 0.8358, 0.7443]], "relaxed_in": "r²SCAN", "starting_structure": "a calculated one from the Materials Project", "slab": {"atoms": 78, "thickness_A": 12.7, "surface_cell": {"a": 9.6, "b": 9.86, "gamma": 75.1}}}, "values": {"mean_surface_energy_J_per_m2": 2.98, "work_function_eV": [4.18, 4.05], "mean_tensile_surface_stress_averaged_over_directions_N_per_m": 2.5, "outer_atoms_move_out_from_slab_middle_A": [{"Ta": -0.27}, {"Ta": -0.25}], "moment_within_spheres_of_topmost_atoms_μB": [{"Fe": 2.76}, {"Fe": 2.83}], "their_moment_within_spheres_in_the_crystal_μB": [{"Fe": 2.29}, {"Fe": 2.29}]}, "ground_state": {"method": "r²SCAN", "program": "dft", "energy_above_hull_meV_per_atom": 0, "magnetic_order": "antiferromagnetic"}, "notes_on_the_results": {"notes": ["The cut breaks 30.6 Ta–Fe (2.58 to 2.99 Å), 23.0 Ta–Ta (2.85 to 3.13 Å) and 8.8 Fe–Fe (2.43 to 2.50 Å) bonds per nm², for the two new faces together.", "Another cut of this face gives 2.91 J/m², as the mean of its two sides."]}, "run_times": {"this_property": ["The learned potential PET-OMat, first guess at the structure, which DFT may not use (13 atoms): 8 s on 4 vCPUs (AMD EPYC).", "The learned potential PET-OMat, screening and relaxations of candidate slabs, 3 runs (at most 96 atoms): from 69 s (1 face) to 2.6 min (13 faces) on 16 vCPUs (Intel Xeon), summing to 5.1 min.", "r²SCAN relaxation in a fixed cell, 5 runs (spin-polarised, cell with vacuum): from 96 s (26 atoms, 64 k-points, 6 steps) to 14 min (78 atoms, 16 k-points, 8 steps) on 16 vCPUs (AMD EPYC), summing to 34 min.", "r²SCAN single point, 10 runs (spin-polarised): from 86 s (13 atoms, 968 k-points) to 12 min (78 atoms, 36 k-points, cell with vacuum) on 16 vCPUs (AMD EPYC), summing to 44 min.", "Together these used 22 vCPU-hours.", "These runs were for 5 cuts of its faces together."]}}